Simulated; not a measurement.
{"formula": "ZrPSe", "space_group": "Immm", "property": "optical response and colour of a metal", "method": {"name": "r²SCAN", "program": "dft", "known_error": "In our tests on 21 metals, its reflectance near 633 nm missed the measured one by 4 percentage points in the median, but by 19 to 28 in copper, TiN and AuAl₂, and in an earlier test by 38 in VN."}, "notes": ["The spectrum is that of independent particles, without local fields or spin–orbit coupling. The free electrons' damping isn't calculated, but taken as 0.1 eV. The transitions between bands are smeared by 0.1 eV, and their lifetimes, which would smooth peaks and dips, are left out.", "A reflectance is a flat surface's at normal incidence, and the colour is that of its mirror reflection in daylight. They and ε are means over polarisations. The film is free-standing and has that mean ε, and the sunlight is AM1.5G. The sphere is far smaller than the wavelength, and a value for a range is a mean over photon energy."], "caution": "Some of these results are doubtful; see the notes after them.", "structure": {"cell": {"a": 3.601, "b": 5.04, "c": 12.818}, "sites": [["Zr", "4i", 0, 0, 0.3734], ["P", "4g", 0, 0.2278, 0], ["Se", "4j", 0.5, 0, 0.2116]], "relaxed_in": "r²SCAN", "starting_structure": "a calculated one from the Alexandria database"}, "values": {"unscreened_plasma_energy_of_free_electrons_eV": null, "polarisation_of_plasmon_and_onset": "none, as they are those of the mean ε", "lowest_plasmon_eV": null, "interband_onset_eV": null, "reflectance_percent": {"450 nm": 45, "550 nm": 39, "633 nm": 36, "650 nm": 36}, "permittivity_at_633_nm": {"ε1": 15, "ε2": 6.1}, "interband_ε2": {"0.5 eV": 26, "0.75 eV": 15, "1 eV": 9.4, "1.25 eV": 6.4, "1.5 eV": 5.3, "2 eV": 6.3, "3 eV": 15, "5 eV": 13}, "colour_CIELAB": {"L*": 69, "a*": -1, "b*": -6, "C*": 6}, "sunlight_absorbed_by_an_opaque_piece_percent": 59, "daylight_through_a_10_nm_film_percent": 35, "width_of_hyperbolic_range_eV": 0.0, "absorption_of_a_small_sphere_in_water_um2_per_um3": {"400 to 700 nm": 6.8, "700 to 1350 nm": 5.8}, "mean_interband_ε2_from_800_to_2500_nm": 11}, "ground_state": {"method": "r²SCAN", "program": "dft", "energy_above_hull_meV_per_atom": 26, "magnetic_order": "none"}, "notes_on_the_results": {"notes": ["In this method it is a semimetal, whose few free carriers depend on how the Fermi level is smeared. Their plasma energy comes out about 1.4 eV (2.1 along a, 0.6 along b and 1.0 along c), which is too rough to count as a value, and the plasmon gets none either.", "Up to 8 eV, the mean ε₂ of the transitions between bands has a local peak of 18 at 2.8 eV. It is already over 1 at 0.3 eV, the lowest energy that is looked at, so no onset is given.", "At 633 nm, by axis, ε is 9.5 + 4.0i along a, 24 + 6.1i along b and 11 + 8.2i along c. Depending on the polarisation, it reflects 28% along a, 45% along b and 36% along c, a contrast of 16 points by the unrounded values.", "Between 0.5 and 5 eV, a small sphere of it in water absorbs with its most prominent peak at 1.31 eV, where its cross-section for each volume is 8.8 μm² per μm³ and ε is −1.5 + 6.0i for the polarisation that absorbs most. By 5 eV that cross-section has risen further, to 37. The sphere's plasmon needs ε₁ near −3.5 and a small ε₂.", "From 4.89 eV to 5.97 eV, ε₁ is negative for one polarisation and positive for another, and that is the widest of several such stretches. But to count as hyperbolic it has to be larger in size than ε₂ in both, and no such range is 0.05 eV wide. Within that stretch it comes nearest at 5.31 eV, where ε is 2.2 + 10i along a, −4.1 + 17i along b and 0.19 + 13i along c."]}, "run_times": {"this_property": ["r²SCAN single point with independent-particle optics (6 atoms, 560 k-points, 140-point k-mesh for the optics, 79 bands, k·p interpolation between the k-points): 40 s on 4 vCPUs (AMD EPYC)."]}}